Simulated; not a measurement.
{"material": "amorphous Si₅₆B₄₄ at 2.219 g/cm³", "family": "covalent amorphous films", "design": {"base": "B", "second": "Si", "second_percent": 56, "third": null, "third_percent": 0, "fourth": null, "fourth_percent": 0, "packing": 94}, "nominal_atomic_percent": {"B": 44.0, "Si": 56.0}, "method": "One cell of this glass, which learned potentials quenched from the melt and DFT then relaxed. One cell's values scatter about the glass's. Springs hindered gas molecules from forming while it was hot, and where there is Si they also hinder any O from bonding to C or H. The density is an input. So fast a quench leaves far more dangling bonds than a real film has, and the composition may really crystallise or unmix. VASP then calculated the cells in r²SCAN+rVV10 at one k-point, without spin. A cell counts as relaxed if no force is over 0.15 eV/Å. A learned potential proposes how the ions follow a strain or a field, and directions in which it slides are pinned. That can leave one cell's modulus a fifth too high. The moduli are Voigt's averages, an upper bound. Neighbours are counted within 0.4 Å of the sum of their covalent radii but not across four-membered rings, and their means are over the atoms other than hydrogen. The mean bond length averages each kind of bond's median, and leaves out bonds to hydrogen. The formation energy is from the elements' crystals and molecules, whose runs had their own cutoff and k-meshes, with no correction. The electrons' responses are plain r²SCAN's. The spectrum is of independent electrons on a finer mesh, with the empty bands raised by HSE06's shift. The index is at 633 nm, from ε∞ in a finite field, with that spectrum's dispersion. A defect's absorption can pull a cell's index below √ε∞.", "check_against_measurements": {"summary": "Against measurements on deposited films, at their measured densities, this method's mean error, and its root-mean-square error in a change, were: Young's modulus 15% high and 31% (9 cases, and 4 with no value); index 31% high and 76% (10 cases, and 7 with no value); dielectric constant κ 4% low and 23% (13 cases, and 1 with no value). Over amorphous materials of all sorts, they were 1% high and 2% for 50 bond lengths, and 1% high and 13% for 53 coordination numbers. The index did no better than predicting no change. No formation energy or thermal conductivity was compared.", "properties": {"Young's modulus": {"bar": "missed, with an error in a change of 31%, against a bar of 22% and 143% for predicting no change", "least_change_taken_as_resolved": "37%"}, "dielectric constant κ": {"bar": "missed, with an error in a change of 23%, against a bar of 15% and 40% for predicting no change", "least_change_taken_as_resolved": "27%"}, "mean bond length": {"bar": "missed, with an error in a change of 2.7% among films, against a bar of 2% and 22% for predicting no change", "least_change_taken_as_resolved": "4%"}, "mean coordination number": {"bar": "missed, with an error in a change of 13% (15% among films), against a bar of 10% and 69% for predicting no change", "least_change_taken_as_resolved": "17%"}}, "failed": {"refractive index": "an error in a change of 76%, against a bar of 3.5% and 18% for predicting no change"}}, "atoms_in_the_cell": {"B": 44, "Si": 56}, "density_g_per_cm3": 2.219, "youngs_modulus_gpa": 139.852, "mean_coordination": 4.74, "mean_bond_length_angstrom": 2.088, "formation_energy_ev_per_atom": 0.328, "pressure_gpa": -5.447, "bulk_modulus_gpa": 75.629, "shear_modulus_gpa": 58.672, "hse06_gap_between_levels_at_gamma_ev": 0.463, "failures": ["It gave no response to a field. Its gap in r²SCAN is under 0.25 eV, which is too narrow for a finite field."], "structure_from_the_learned_potential": {"cubic_cell_side_angstrom": 11.53, "positions_angstrom": {"B": [[6.64, 8.33, 6.846], [10.149, 0.848, 7.63], [5.057, 6.2, 8.061], [7.97, 10.666, 4.083], [2.887, 2.702, 6.344], [6.087, 10.037, 11.342], [2.942, 7.091, 5.923], [7.942, 2.38, 5.815], [9.203, 9.761, 5.189], [7.14, 1.948, 9.467], [10.556, 8.873, 4.435], [5.932, 7.013, 11.396], [6.05, 7.439, 5.428], [3.332, 8.847, 5.791], [5.626, 4.003, 11.368], [6.509, 6.576, 6.945], [10.785, 10.472, 5.133], [4.269, 7.824, 8.549], [6.414, 2.782, 6.685], [8.587, 11.518, 7.676], [10.178, 6.25, 7.048], [5.499, 9.07, 7.959], [3.941, 9.385, 7.364], [8.942, 0.877, 6.251], [9.607, 0.425, 1.88], [8.227, 5.32, 10.33], [9.324, 11.485, 4.91], [8.225, 10.41, 8.86], [8.695, 0.569, 3.34], [2.806, 2.903, 8.12], [0.331, 9.999, 3.876], [4.366, 7.723, 4.94], [7.269, 0.439, 8.722], [7.938, 3.643, 7.075], [6.656, 8.51, 0.066], [6.001, 1.686, 8.129], [8.267, 10.856, 2.158], [2.694, 8.146, 7.332], [6.568, 5.411, 10.969], [8.912, 8.678, 9.037], [5.22, 9.127, 5.912], [6.129, 7.517, 8.35], [6.641, 3.256, 8.346], [3.384, 6.503, 7.561]], "Si": [[5.896, 2.007, 11.031], [11.118, 3.811, 1.074], [3.524, 10.215, 2.435], [8.433, 9.241, 0.8], [10.479, 1.494, 0.355], [4.007, 7.914, 2.952], [4.194, 1.595, 8.992], [0.691, 9.014, 0.257], [9.806, 7.294, 1.645], [3.031, 9.529, 0.119], [3.275, 11.196, 7.999], [7.854, 2.431, 3.736], [5.431, 4.556, 9.322], [0.16, 11.185, 6.828], [8.511, 3.581, 9.221], [1.439, 3.856, 5.458], [9.986, 5.647, 11.402], [9.736, 3.78, 3.072], [7.477, 7.233, 9.83], [5.105, 0.366, 2.983], [10.786, 6.97, 5.202], [9.516, 10.057, 10.398], [6.868, 0.676, 6.54], [0.155, 7.048, 10.462], [6.178, 10.339, 9.376], [4.711, 5.809, 5.974], [10.332, 2.004, 9.372], [11.51, 11.127, 10.917], [5.392, 2.796, 3.316], [8.603, 8.879, 3.353], [8.406, 9.271, 7.059], [11.196, 2.642, 4.511], [1.859, 10.456, 9.744], [9.906, 2.665, 6.566], [1.486, 6.151, 4.873], [2.269, 5.964, 10.696], [6.064, 10.762, 4.87], [0.96, 9.1, 7.997], [9.303, 6.015, 3.614], [6.442, 0.037, 1.057], [4.639, 4.387, 1.578], [10.613, 7.714, 8.404], [2.054, 4.889, 1.254], [8.275, 5.574, 7.085], [4.735, 3.355, 5.589], [3.009, 4.878, 8.749], [2.279, 10.258, 4.519], [0.858, 3.145, 8.618], [11.334, 4.559, 7.112], [10.905, 0.424, 3.532], [0.195, 8.451, 2.48], [1.901, 6.801, 2.677], [4.058, 7.601, 10.627], [2.284, 0.665, 6.09], [7.157, 7.049, 3.732], [5.641, 6.624, 1.884]]}}, "structure_relaxed_by_dft": {"cubic_cell_side_angstrom": 11.53, "positions_angstrom": {"B": [[6.674, 8.322, 6.861], [10.149, 0.808, 7.641], [5.075, 6.186, 8.059], [7.977, 10.658, 4.077], [2.913, 2.706, 6.372], [5.729, 10.085, 11.346], [2.912, 7.082, 5.929], [7.964, 2.34, 5.812], [9.23, 9.771, 5.15], [7.131, 1.93, 9.456], [10.567, 8.854, 4.473], [5.89, 7.042, 11.362], [6.051, 7.42, 5.413], [3.311, 8.808, 5.785], [5.523, 4.01, 11.265], [6.578, 6.591, 6.92], [10.822, 10.511, 5.089], [4.271, 7.798, 8.55], [6.43, 2.764, 6.668], [8.597, 11.447, 7.642], [10.222, 6.234, 7.059], [5.516, 9.05, 7.961], [3.94, 9.339, 7.429], [8.953, 0.868, 6.249], [9.648, 0.387, 1.854], [8.202, 5.29, 10.41], [9.325, 11.497, 4.888], [8.274, 10.392, 8.888], [8.692, 0.585, 3.34], [2.843, 2.825, 8.157], [0.39, 9.882, 3.921], [4.383, 7.719, 4.946], [7.294, 0.413, 8.74], [7.937, 3.647, 7.063], [6.587, 8.588, 0.045], [6.007, 1.66, 8.089], [8.276, 10.877, 2.133], [2.656, 8.149, 7.295], [6.57, 5.45, 11.019], [8.878, 8.727, 9.074], [5.242, 9.097, 5.952], [6.189, 7.481, 8.331], [6.61, 3.255, 8.349], [3.39, 6.466, 7.56]], "Si": [[5.885, 2.024, 11.041], [11.104, 3.822, 1.094], [3.574, 10.223, 2.478], [8.361, 9.321, 0.755], [10.439, 1.54, 0.319], [4.075, 7.938, 2.944], [4.252, 1.524, 9.041], [0.275, 9.077, 0.107], [9.858, 7.334, 1.726], [3.666, 9.709, 0.04], [3.275, 11.124, 8.125], [7.837, 2.449, 3.72], [5.268, 4.501, 9.277], [0.187, 11.201, 6.833], [8.465, 3.615, 9.217], [1.459, 3.881, 5.476], [9.939, 5.652, 11.453], [9.718, 3.796, 3.079], [7.452, 7.234, 9.882], [5.153, 0.4, 2.983], [10.831, 6.936, 5.202], [9.618, 10.039, 10.461], [6.889, 0.673, 6.549], [0.062, 6.995, 10.452], [6.079, 10.373, 9.399], [4.713, 5.81, 5.98], [10.229, 2.024, 9.396], [0.034, 11.277, 10.824], [5.386, 2.815, 3.299], [8.584, 8.862, 3.272], [8.422, 9.319, 7.049], [11.181, 2.711, 4.562], [1.93, 10.295, 9.924], [9.915, 2.664, 6.609], [1.508, 6.142, 4.807], [2.202, 5.983, 10.691], [6.067, 10.765, 4.884], [0.935, 9.131, 8.017], [9.312, 6.011, 3.657], [6.389, 0.067, 1.004], [4.637, 4.392, 1.527], [10.589, 7.709, 8.414], [2.058, 4.882, 1.236], [8.315, 5.568, 6.945], [4.749, 3.35, 5.583], [2.803, 4.851, 8.718], [2.339, 10.241, 4.545], [0.867, 3.096, 8.69], [11.415, 4.549, 7.163], [10.873, 0.519, 3.577], [0.325, 8.469, 2.371], [1.987, 6.813, 2.629], [3.992, 7.557, 10.638], [2.321, 0.642, 6.172], [7.162, 7.051, 3.721], [5.673, 6.63, 1.843]]}}, "run_times": ["melt and quenches on learned NEPs in LAMMPS, and an anneal on PET-MAD-S 1.6, 6 runs (100 atoms): 4,074 to 4,833 s each on 4 vCPUs (AMD EPYC).", "r²SCAN+rVV10 relaxation in VASP, 6 runs (100 atoms): 346 to 1,062 s each on 16 vCPUs (AMD EPYC, Intel Xeon).", "r²SCAN response to a field in VASP (100 atoms): 1,146 s on 16 vCPUs (AMD EPYC).", "r²SCAN+rVV10 force constants in VASP (100 atoms): 519 s on 16 vCPUs (AMD EPYC).", "r²SCAN+rVV10 elastic constants in VASP, 6 runs (100 atoms): 413 to 993 s each on 16 vCPUs (AMD EPYC, Intel Xeon).", "HSE06 levels in VASP, 4 runs (100 atoms): 51 to 84 s each on 16 vCPUs (AMD EPYC, Intel Xeon).", "r²SCAN optical spectrum in VASP, 4 runs (100 atoms): 269 to 385 s each on 16 vCPUs (AMD EPYC).", "r²SCAN response to a field in VASP, with no result, 3 runs: 50 to 3,121 s each on 16 vCPUs (AMD EPYC)."]}